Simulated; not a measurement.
{"formula": "Li4MgReO6", "space_group": "C2", "property": "magnetic ordering temperature, exchange couplings and magnons", "method": {"name": "r²SCAN fit to collinear orders' energies, with a classical Monte Carlo", "program": "The DFT code and UppASD 6.0.2", "known_error": "On insulators in our tests, it came within a quarter of the measured ordering temperature for 8 of 17, and was mostly too high."}, "notes": ["The couplings are from the energies of collinear orders, with the relaxed crystal held. 10 runs were made, in cells of up to 24 atoms. The k-meshes have 90 to 108 points.", "They are fitted to E = −Σ J e·e over pairs of unit vectors, so a positive J favours parallel spins. There are 5 couplings, out to 6.6 Å, which take in those of longer bonds. They have as many terms as there are energies, so nothing tests the fit.", "The magnons are from linear spin-wave theory without anisotropy.", "The Curie–Weiss temperature is much rougher than an ordering temperature, and can have the wrong sign where couplings compete.", "A coupling's neighbours are the number of such pairs that an atom of its first site has, on average.", "With the same couplings, quantum spins S would have mean-field and Curie–Weiss temperatures (S + 1)/S times as large as these classical ones.", "The values leave out spin–orbit coupling.", "The remaining notes are on the crystal's structure and ground state.", "The magnetic orders were compared without spin–orbit coupling, which is strong on Re, and can change which is lowest.", "r²SCAN can choose the wrong magnetic order, or give one to a crystal that really has none."], "caution": "The crystal's structure or ground state is in some doubt; see the notes after the results.", "values": {"neel_temperature_K": 41, "mean_field_temperature_K": 58, "curie_weiss_temperature_K": 29, "model_keeps_the_order": true, "magnon_bandwidth_meV": 51, "fastest_magnon_speed_km_per_s": 8.5, "slowest_magnon_speed_km_per_s": 3.1, "mean_spins_with_what_they_induce_μB": {"Re": 1.0}, "chief_couplings": [{"pair": "Re–Re", "distance_Å": 5.04, "neighbours": 2, "spins": "opposed", "J_meV": 0.31}, {"pair": "Re–Re", "distance_Å": 5.07, "neighbours": 2, "spins": "parallel", "J_meV": 0.21}, {"pair": "Re–Re", "distance_Å": 5.11, "neighbours": 4, "spins": "parallel", "J_meV": 2.71}, {"pair": "Re–Re", "distance_Å": 5.86, "neighbours": 2, "spins": "opposed", "J_meV": -2.15}, {"pair": "Re–Re", "distance_Å": 6.57, "neighbours": 4, "spins": "opposed", "J_meV": 0.0}]}, "measured": ["Measured on Li4MgReO6 (C2/m): Curie-Weiss temperature -166 K."], "structure": {"cell": {"a": 5.071, "b": 8.881, "c": 5.042, "beta": 109.24}, "sites": [["Li", "2a", 0, 0, 0], ["Li", "2a", 0, 0.3121, 0], ["Li", "2a", 0, 0.6736, 0], ["Li", "2b", 0, 0.1683, 0.5], ["Mg", "2b", 0, 0.8257, 0.5], ["Re", "2b", 0, 0.4963, 0.5], ["O", "4c", 0.2285, 0.6542, 0.7371], ["O", "4c", 0.2301, 0.4918, 0.2775], ["O", "4c", 0.2403, 0.341, 0.7354]], "relaxed_in": "r²SCAN", "starting_structure": "a calculated one from the Open Quantum Materials Database"}, "ground_state": {"method": "r²SCAN", "program": "dft", "energy_above_hull_meV_per_atom": 24, "magnetic_order": "antiferromagnetic"}, "notes_on_the_results": {"notes": ["All of one atom's couplings add up to: Re +15.0 meV. In such a sum each counts as positive where it favours this order. In the model, parallel spins lie 3.7 meV per spin above this order, with the structure held.", "In the model this order is stable against every small turn, so no spiral, canting or other order lies lower.", "The remaining notes are on the crystal's structure and ground state.", "Without a U, the gap in r²SCAN of a compound with moments on an open d shell can be several times too narrow."]}, "run_times": {"this_property": ["r²SCAN single point, 10 runs (24 atoms, spin-polarised): from 8 s (90 k-points) to 27 s (96 k-points) on 16 vCPUs, summing to 2.7 min.", "UppASD, classical Heisenberg Monte Carlo temperature scan with the model's ground state and spin waves (2 spins and 14 couplings per cell, supercells of some thousands of spins): 23 s on 16 vCPUs (AMD EPYC).", "Together these used 49 vCPU-minutes."]}}